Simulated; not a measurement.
{"formula": "Ce6S5Cl", "space_group": "C2/m", "property": "magnetic ground state among collinear orders", "method": {"name": "r²SCAN", "program": "dft", "known_error": "On compounds of Ce, Yb and the actinides in our tests, it told rightly whether a magnet has a net moment or is an antiferromagnet in 29 of 41, and gave moments to 30 of 43 that have no magnetic order. Its competing phases and elements may have used any of our builds. Put on one zero, their energies agreed within 0.13 meV per atom in nine of ten, but about one magnetic run in fifty ended in another state."}, "notes": ["The moments are spins alone, and a site's is that within a sphere whose radius is about 0.4 of its atom's shortest bond.", "A label such as Ce1 counts that element's sites, in the structure's order.", "The polarisation is averaged over about 0.1 eV.", "r²SCAN leaves the 4f electron of trivalent Ce at the Fermi level, which can make an insulator a metal. A partly filled 4f shell has several states in r²SCAN, and a calculation can end in one that is up to 0.1 eV per atom above the lowest.", "r²SCAN can give a metal moments that are too large, or that the real one lacks, and can choose the wrong order.", "The moment on Ce is the spin alone, without the orbital moment, which opposes the spin and is usually larger."], "caution": "Some of these results are doubtful; see the notes after them.", "values": {"magnetic_order": "ferrimagnetic", "kind_of_order_is_decided_in_this_method": false, "net_moment_μB_per_formula_unit": 2.39, "magnetisation_T": 0.095, "site_moments_μB": {"Ce1": [1.03, -1.03], "Ce2": [1.03, -1.03]}, "spin_polarisation_at_fermi_level_percent": 5, "list_of_orders": [{"order": "the ground state's order (spins opposed in half of the Ce2–Ce2 pairs at 3.98 Å, 3/4 of the Ce1–Ce2 pairs at 4.02 Å, half at 4.06 Å, all of the Ce1–Ce1 pairs at 5.63 Å, 1/4 of the Ce1–Ce2 pairs at 5.74 Å and half of the Ce2–Ce2 pairs at 5.79 Å)", "energy_meV_per_magnetic_atom": -12.1}, {"order": "spins opposed in half of the Ce2–Ce2 pairs at 3.98 Å, 1/4 of the Ce1–Ce2 pairs at 4.02 Å, 1/4 at 4.06 Å, none of the Ce1–Ce1 pairs at 5.63 Å, 1/4 of the Ce1–Ce2 pairs at 5.74 Å and half of the Ce2–Ce2 pairs at 5.79 Å", "energy_meV_per_magnetic_atom": -11.3}, {"order": "spins opposed in half of the Ce2–Ce2 pairs at 3.98 Å, half of the Ce1–Ce2 pairs at 4.02 Å, half at 4.06 Å, none of the Ce1–Ce1 pairs at 5.63 Å, half of the Ce1–Ce2 pairs at 5.74 Å and 2/3 of the Ce2–Ce2 pairs at 5.79 Å", "energy_meV_per_magnetic_atom": -10.9}, {"order": "spins opposed in half of the Ce2–Ce2 pairs at 3.98 Å, all of the Ce1–Ce2 pairs at 4.02 Å, none at 4.06 Å, all of the Ce1–Ce1 pairs at 5.63 Å, all of the Ce1–Ce2 pairs at 5.74 Å and all of the Ce2–Ce2 pairs at 5.79 Å", "energy_meV_per_magnetic_atom": -3.3}, {"order": "parallel spins", "energy_meV_per_magnetic_atom": 0}]}, "structure": {"cell": {"a": 7.11, "b": 12.326, "c": 7.087, "beta": 109.5}, "sites": [["Ce", "4i", 0.2423, 0, 0.7553], ["Ce", "8j", 0.2429, 0.1715, 0.2429], ["S", "2a", 0, 0, 0], ["S", "4g", 0, 0.336, 0], ["S", "4h", 0, 0.167, 0.5], ["Cl", "2d", 0, 0.5, 0.5]], "relaxed_in": "r²SCAN", "starting_structure": "a calculated one from the Alexandria database"}, "ground_state": {"method": "r²SCAN", "program": "dft", "energy_above_hull_meV_per_atom": 10}, "notes_on_the_results": {"notes": ["By their coarse meshes of k-points, the list's energies can be several meV off.", "The magnetic order is undecided, since the lowest states are too close to rank with confidence. One of them has a net moment of 4.6 μB per formula unit, and the values are for another. Spins are opposed in half of the Ce2–Ce2 pairs at 3.98 Å and in half at 4.05 Å. The pairs that S or Cl bridges at over 140° are Ce–S–Ce at 5.65 to 5.81 Å (176 to 180°), 2/5 opposed; and Ce–Cl–Ce at 5.95 Å (180°) and 5.97 Å (180°), 2/3 opposed.", "This is the lowest state found from 26 collinear starts. The list's distances and energies, per Ce, are from rougher runs with fewer k-points, on the structure relaxed from parallel spins. With the two compared states relaxed and with the full k-points, this state lies 4.7 meV per Ce below the state that parallel spins led to. The list leaves out further states, from −10.9 up."]}}